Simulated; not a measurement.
{"formula": "Rb2K2HgAs2", "space_group": "R-3m", "property": "relaxed structure and formation energy", "method": {"name": "r²SCAN+rVV10", "program": "our DFT code"}, "notes": ["A learned potential took the relaxation's first steps, and DFT finished it. No distortion of lower symmetry was looked for, except any that an order of spins or orbitals brings, so the crystal may be unstable against one.", "The values with spin–orbit coupling rest on a further run, with no atom moved. All the others leave it out. In our tests on six compounds, our DFT code and VASP differed by 0.01 eV per atom on average in the coupling's effect on the formation energy.", "The hull is built from a list of measured and predicted phases of these elements, in the same method. Most of those were relaxed by a learned potential and then loosely by DFT, which in a few left the potential's cell as it was.", "Our list of phases has no other structure of this formula, so none was compared.", "Without spin–orbit coupling, a narrow gap in r²SCAN+rVV10 of a compound of Sb, Te, Hg or Tl can be too wide as well as too narrow."], "values": {"formation_energy_eV_per_atom": -0.537, "energy_above_hull_meV_per_atom": 4, "cohesive_energy_eV_per_atom": 2.02, "band_gap_eV": 0.98, "gap_is_direct": false, "least_direct_gap_eV": 1.13, "density_g_per_cm3": 3.62, "volume_Å3_per_atom": 39.26, "magnetic_order": "none", "formation_energy_with_spin_orbit_eV_per_atom": -0.55, "band_gap_with_spin_orbit_eV": 0.98, "least_direct_gap_with_spin_orbit_eV": 1.05, "dimensions_of_bonding": 3, "is_polar": false, "nearest_neighbours_Å": {"Hg–As": 2.49, "K–As": 3.24, "Rb–As": 3.55}, "neighbours": {"Rb": "3 As at 3.55 Å [RbAs₃, with angles of 112°]", "K": "4 As (1 at 3.24 and 3 at 3.53 Å) [KAs₄ tetrahedron, angles 106 to 113°]", "Hg": "2 As at 2.49 Å (180° apart)", "As": "1 Hg at 2.49 Å, 4 K (1 at 3.24 and 3 at 3.53 Å) and 3 Rb at 3.55 Å [AsHgK₄Rb₃ cube]"}, "shortest_distances_of_other_pairs_Å": {"Rb–Hg": 3.69, "Rb–K": 3.94}, "lowest_mixture_of_other_formulas": [{"formula": "K4HgAs2", "space_group": "R-3m", "share_of_atoms": 0.5, "formation_energy_eV_per_atom": -0.549, "structure_is_from": "the Materials Project"}, {"formula": "Rb4HgAs2", "space_group": "R-3m", "share_of_atoms": 0.5, "formation_energy_eV_per_atom": -0.534, "structure_is_by_analogy": true}], "energy_above_that_mixture_meV_per_atom": 4}, "structure": {"cell": {"a": 5.876, "c": 27.571}, "sites": [["Rb", "6c", 0, 0, 0.3862], ["K", "6c", 0, 0, 0.2077], ["Hg", "3a", 0, 0, 0], ["As", "6c", 0, 0, 0.0902]], "relaxed_in": "r²SCAN+rVV10", "before_relaxation": {"source": "a calculated one from the Open Quantum Materials Database", "space_group": "R-3m", "cell": {"a": 5.988, "c": 28.049}, "sites": [["Rb", "6c", 0, 0, 0.3881], ["K", "6c", 0, 0, 0.2078], ["Hg", "3a", 0, 0, 0], ["As", "6c", 0, 0, 0.0903]]}}, "notes_on_the_results": {"notes": ["The formation energy is relative to bcc Rb, bcc K, solid Hg and grey As.", "No moments survive from a start with parallel spins.", "The band gap is indirect, from the zone-boundary point k = (0, 0.5, 1) to Γ. The least direct gap lies at Γ. Here k is in the reciprocal axes of the conventional cell."], "on_the_method": {"known_error": "On compounds with a large volume per atom in our tests, it missed measured formation enthalpies by 0.06 eV per atom and volumes by 1.7% on average. Its competing phases and elements may have used any of our builds. Put on one zero, their energies agreed within 0.13 meV per atom in nine of ten, but about one magnetic run in fifty ended in another state."}}, "run_times": {"relaxation_and_ground_state": ["The learned potential PET-MAD, first guess at the structure, which DFT may not use (7 atoms): 16 s on 4 vCPUs (Intel Xeon).", "Our DFT code, r²SCAN+rVV10 single point, 3 runs (7 atoms): from 7 s (49 k-points) to 17 s (32 k-points, spin-polarised) on 4 vCPUs (Intel Xeon), summing to 36 s.", "Our DFT code, r²SCAN+rVV10 relaxation, 2 runs (7 atoms): 8 s (108 k-points, 6 steps) and 12 s (196 k-points, 2 steps) on 16 vCPUs (Intel Xeon).", "Our DFT code, r²SCAN+rVV10 single point with band energies (7 atoms, 108 k-points, bands at 69 k-points): 9 s on 16 vCPUs (Intel Xeon).", "Our DFT code, r²SCAN+rVV10 single point with band energies (7 atoms, 108 k-points, bands at 8 k-points): 11 s on 4 vCPUs (Intel Xeon).", "Our DFT code, r²SCAN+rVV10+SOC single point with band energies (7 atoms, 49 k-points, bands at 9 k-points): 11 s on 16 vCPUs (Intel Xeon).", "Together these used 15 vCPU-minutes."]}}